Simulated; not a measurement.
{"formula": "Ta2NbB6", "space_group": "P6/mmm", "property": "optical response and colour of a metal", "method": {"name": "r²SCAN", "program": "dft", "known_error": "In our tests on 21 metals, its reflectance near 633 nm missed the measured one by 4 percentage points in the median, but by 19 to 28 in copper, TiN and AuAl₂, and in an earlier test by 38 in VN."}, "notes": ["The spectrum is that of independent particles, without local fields or spin–orbit coupling. The free electrons' damping isn't calculated, but taken as 0.1 eV. The transitions between bands are smeared by 0.1 eV, and their lifetimes, which would smooth peaks and dips, are left out.", "A reflectance is a flat surface's at normal incidence, and the colour is that of its mirror reflection in daylight. They and ε are means over polarisations. The film is free-standing and has that mean ε, and the sunlight is AM1.5G. The sphere is far smaller than the wavelength, and a value for a range is a mean over photon energy.", "The lowest plasmon is taken as the first energy at which ε₁ rises through zero with an ε₂ under 2, or under 5 if that zero is sharp. The strongest peak of energy loss can lie far higher. Over 8 eV ε₁ often grazes zero, so the plasmon can be many eV wide, and another zero could have counted. Its energy hasn't been tested against measurement."], "values": {"unscreened_plasma_energy_of_free_electrons_eV": 8.64, "least_unscreened_plasma_energy_over_polarisations_eV": 8.56, "polarisation_of_plasmon_and_onset": "none, as they are those of the mean ε", "lowest_plasmon_eV": 23.71, "interband_onset_eV": null, "reflectance_percent": {"450 nm": 67, "550 nm": 69, "633 nm": 71, "650 nm": 71}, "permittivity_at_633_nm": {"ε1": -15, "ε2": 18}, "interband_ε2": {"0.5 eV": 57, "0.75 eV": 30, "1 eV": 23, "1.25 eV": 18, "1.5 eV": 17, "2 eV": 17, "3 eV": 7.0, "5 eV": 9.8}, "plasmonic_quality_−ε1/ε2_at_633_nm": 0.82, "colour_CIELAB": {"L*": 87, "a*": -1, "b*": 2, "C*": 2}, "sunlight_absorbed_by_an_opaque_piece_percent": 23, "daylight_through_a_10_nm_film_percent": 22, "width_of_hyperbolic_range_eV": 0.0, "absorption_of_a_small_sphere_in_water_um2_per_um3": {"400 to 700 nm": 18, "700 to 1350 nm": 2.5}, "mean_interband_ε2_from_800_to_2500_nm": 26}, "structure": {"cell": {"a": 5.36, "c": 3.311}, "sites": [["Ta", "2c", "1/3", "2/3", 0], ["Nb", "1a", 0, 0, 0], ["B", "6k", 0.3341, 0, 0.5]], "relaxed_in": "r²SCAN", "starting_structure": "a calculated one from the Alexandria database"}, "ground_state": {"method": "r²SCAN", "program": "dft", "energy_above_hull_meV_per_atom": 44, "magnetic_order": "none"}, "notes_on_the_results": {"notes": ["The free electrons' plasma energy is 8.64 eV (8.6 across c and 8.8 along c). The mean ε₁ first rises through zero at 3.62 eV, but with an ε₂ of 6.0 that is too damped to count as a plasmon. The lowest zero that is sharp, or has little loss, is the plasmon at 23.71 eV.", "Up to 8 eV, the mean ε₂ of the transitions between bands has a local peak of 9.9 at 5.1 eV. It is already over 1 at 0.3 eV, the lowest energy that is looked at, so no onset is given. A clear window, in which it stays under 1 just above the plasmon, is looked for only where the plasmon lies under 5 eV.", "At 633 nm, depending on the polarisation, it reflects 69% across c and 74% along c, a contrast of 5 points.", "Between 0.5 and 5 eV, a small sphere of it in water absorbs with its most prominent peak at 3.31 eV, where its cross-section for each volume is 58 μm² per μm³ and ε is −2.3 + 5.4i for the polarisation that absorbs most. The sphere's plasmon needs ε₁ near −3.5 and a small ε₂.", "From 5.49 eV to 7.24 eV, ε₁ is negative for one polarisation and positive for another, and that is the widest of several such stretches. But to count as hyperbolic it has to be larger in size than ε₂ in both, and no such range is 0.05 eV wide. Within that stretch it comes nearest at 5.84 eV, where ε is 3.3 + 8.4i across c and −1.5 + 9.6i along c."]}, "run_times": {"this_property": ["r²SCAN single point with independent-particle optics (9 atoms, 832 k-points, 75 bands, k·p interpolation between the k-points): 41 s on 4 vCPUs (AMD EPYC)."]}}